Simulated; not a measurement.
{"series": "added S, on bare Cu(111)", "what_changes": "the coverage", "about": "These values are gathered from the members' own records, and the series may have further members that aren't given here. A pair of members is compared in the methods that have both. The methods disagree on it if two put it in opposite orders, each by more than any stated margin, and it's otherwise too close to tell if one is within that margin. Signs are counted likewise. A percentage is null where the mean size is within the margin. Agreement between methods doesn't show that they're right.", "quantities": [{"quantity": "the mean energy of 1/2 S₂(g) → S(surface), in eV", "methods_and_checks": ["r²SCAN+rVV10, on the lowest structures that a search on learned potentials and DFT's relaxations found. A mean or a change counts from the starting surface. RPBE and rev-vdW-DF2 are single points on the r²SCAN+rVV10 structures and lattice, and of those only rev-vdW-DF2 has dispersion. The cell keeps the untreated lattice, so a modified layer can be strained. Energies have no zero-point, thermal or spin–orbit terms, and none is a barrier. Against measurements, r²SCAN+rVV10 overbound atoms on metals by a mean 12% of their bonds (28% for halogens), where RPBE erred by 5%, and its shifts of levels were off by 38%. Both missed our marks."], "members": [{"member": "1.5 per nm², or 1/12 for each (1×1) cell of the unreconstructed face", "note": "The added atoms lie on the surface, and break none of its back bonds.", "r²SCAN+rVV10": -2.29, "RPBE": -1.48, "rev-vdW-DF2": -1.98}, {"member": "4.6 per nm², or 1/4 for each (1×1) cell of the unreconstructed face", "note": "The added atoms lie on the surface, and break none of its back bonds.", "r²SCAN+rVV10": -2.28, "RPBE": -1.47, "rev-vdW-DF2": -1.98}, {"member": "6.1 per nm², or 1/3 for each (1×1) cell of the unreconstructed face", "note": "The added atoms lie on the surface, and break none of its back bonds.", "r²SCAN+rVV10": -2.2, "RPBE": -1.38, "rev-vdW-DF2": -1.91}, {"member": "9.1 per nm², or 1/2 for each (1×1) cell of the unreconstructed face", "note": "Back bonds broken in the cell: 20. Added atoms that lie beneath a neighbour: 0. Atoms other than H, N, O, S and halogens that lie over 1.2 Å from the starting places that they best match: 3 Cu (up to 4.4 Å; 3 lifted by over 1.5 Å, and at most 2.3). New bonds among the surface's own atoms: 3 Cu–Cu.", "r²SCAN+rVV10": -1.86, "RPBE": -1.14, "rev-vdW-DF2": -1.64}, {"member": "13.7 per nm², or 3/4 for each (1×1) cell of the unreconstructed face", "note": "Back bonds broken in the cell: 44. Added atoms that lie beneath a neighbour: 7. Atoms other than H, N, O, S and halogens that lie over 1.2 Å from the starting places that they best match: 9 Cu (up to 4.6 Å; 6 lifted by over 1.5 Å, and at most 3.3). With so many moved, another matching of the atoms could give far fewer broken and new bonds. New bonds among the surface's own atoms: 4 Cu–Cu.", "r²SCAN+rVV10": -1.64, "RPBE": -1.02, "rev-vdW-DF2": -1.49}, {"member": "18.2 per nm², or 1 for each (1×1) cell of the unreconstructed face", "note": "Back bonds broken in the cell: 61. Added atoms that lie beneath a neighbour: 7. Atoms other than H, N, O, S and halogens that lie over 1.2 Å from the starting places that they best match: 10 Cu (up to 5.7 Å; 8 lifted by over 1.5 Å, and at most 5.6). With so many moved, another matching of the atoms could give far fewer broken and new bonds. New bonds among the surface's own atoms: 5 Cu–Cu.", "r²SCAN+rVV10": -1.51, "RPBE": -0.94, "rev-vdW-DF2": -1.37}], "agreement": {"margin": 0.03, "all methods": {"on_each_member's_sign": {"agree": 6, "disagree": 0}, "on_each_pair's_order": {"agree": 14, "disagree": 0, "too_close_to_tell": 1}}, "RPBE against r²SCAN+rVV10": {"on_each_member's_sign": {"agree": 6, "disagree": 0}, "on_each_pair's_order": {"agree": 14, "disagree": 0, "too_close_to_tell": 1}, "mean_difference": 0.725, "mean_absolute_difference_as_percent_of_the_mean_size": 36.9, "mean_absolute_difference_in_changes_between_members_as_percent_of_their_mean_size": 31.0}, "rev-vdW-DF2 against r²SCAN+rVV10": {"on_each_member's_sign": {"agree": 6, "disagree": 0}, "on_each_pair's_order": {"agree": 14, "disagree": 0, "too_close_to_tell": 1}, "mean_difference": 0.235, "mean_absolute_difference_as_percent_of_the_mean_size": 12.0, "mean_absolute_difference_in_changes_between_members_as_percent_of_their_mean_size": 22.2}}}, {"quantity": "the change of the work function, in eV", "methods_and_checks": [{"for": ["1.5 per nm², or 1/12 for each (1×1) cell of the unreconstructed face", "4.6 per nm², or 1/4 for each (1×1) cell of the unreconstructed face", "6.1 per nm², or 1/3 for each (1×1) cell of the unreconstructed face"], "about": "r²SCAN+rVV10, on the lowest structures that a search on learned potentials and DFT's relaxations found. A mean or a change counts from the starting surface. RPBE and rev-vdW-DF2 are single points on the r²SCAN+rVV10 structures and lattice, and of those only rev-vdW-DF2 has dispersion. The cell keeps the untreated lattice, so a modified layer can be strained. Energies have no zero-point, thermal or spin–orbit terms, and none is a barrier. Against measurements, r²SCAN+rVV10 overbound atoms on metals by a mean 12% of their bonds (28% for halogens), where RPBE erred by 5%, and its shifts of levels were off by 38%. Both missed our marks."}, {"for": ["9.1 per nm², or 1/2 for each (1×1) cell of the unreconstructed face", "13.7 per nm², or 3/4 for each (1×1) cell of the unreconstructed face", "18.2 per nm², or 1 for each (1×1) cell of the unreconstructed face"], "about": "r²SCAN+rVV10, on the lowest structures that a search on learned potentials and DFT's relaxations found. A mean or a change counts from the starting surface. RPBE and rev-vdW-DF2 are single points on the r²SCAN+rVV10 structures and lattice, and of those only rev-vdW-DF2 has dispersion. The cell keeps the untreated lattice, so a modified layer can be strained. Energies have no zero-point, thermal or spin–orbit terms, and none is a barrier. Against measurements, r²SCAN+rVV10 overbound atoms on metals by a mean 12% of their bonds (28% for halogens), where RPBE erred by 5%, and its shifts of levels were off by 38%. Both missed our marks. A rebuilt layer's shift of levels depends on the structure that its search ended in, which all the methods share. In 76 such layers a second search moved it by a mean 22% (0.24 eV) in r²SCAN+rVV10, and by up to 2 eV, with a change of sign. It moved 78 plain overlayers' shifts by a mean 4%, and seven of those by 0.05 to 0.5 eV."}], "members": [{"member": "1.5 per nm², or 1/12 for each (1×1) cell of the unreconstructed face", "r²SCAN+rVV10": 0.29, "RPBE": 0.29, "rev-vdW-DF2": 0.25}, {"member": "4.6 per nm², or 1/4 for each (1×1) cell of the unreconstructed face", "r²SCAN+rVV10": 0.7, "RPBE": 0.71, "rev-vdW-DF2": 0.6}, {"member": "6.1 per nm², or 1/3 for each (1×1) cell of the unreconstructed face", "r²SCAN+rVV10": 1.07, "RPBE": 1.04, "rev-vdW-DF2": 0.91}, {"member": "9.1 per nm², or 1/2 for each (1×1) cell of the unreconstructed face", "r²SCAN+rVV10": 0.17, "RPBE": 0.19, "rev-vdW-DF2": 0.14}, {"member": "13.7 per nm², or 3/4 for each (1×1) cell of the unreconstructed face", "r²SCAN+rVV10": 0.23, "RPBE": 0.22, "rev-vdW-DF2": 0.19}, {"member": "18.2 per nm², or 1 for each (1×1) cell of the unreconstructed face", "r²SCAN+rVV10": 0.74, "RPBE": 0.73, "rev-vdW-DF2": 0.63}], "agreement": {"margin": 0.03, "all methods": {"on_each_member's_sign": {"agree": 6, "disagree": 0}, "on_each_pair's_order": {"agree": 13, "disagree": 0, "too_close_to_tell": 2}}, "RPBE against r²SCAN+rVV10": {"on_each_member's_sign": {"agree": 6, "disagree": 0}, "on_each_pair's_order": {"agree": 13, "disagree": 0, "too_close_to_tell": 2}, "mean_difference": -0.00333, "mean_absolute_difference_as_percent_of_the_mean_size": 2.5, "mean_absolute_difference_in_changes_between_members_as_percent_of_their_mean_size": 5.0}, "rev-vdW-DF2 against r²SCAN+rVV10": {"on_each_member's_sign": {"agree": 6, "disagree": 0}, "on_each_pair's_order": {"agree": 14, "disagree": 0, "too_close_to_tell": 1}, "mean_difference": -0.08, "mean_absolute_difference_as_percent_of_the_mean_size": 15.0, "mean_absolute_difference_in_changes_between_members_as_percent_of_their_mean_size": 14.3}}}, {"quantity": "the energy to take off Cu(g), in eV", "methods_and_checks": ["r²SCAN+rVV10. Each value is one local removal from the lowest structure that a search found, with ligands from within 5 Å. What stays behind was only relaxed, so a value is an upper bound, and can jump by several eV between members with the atom that was within reach and how well its hole heals. All the methods share those structures, so their agreement doesn't make such a jump a trend in etching. None has been checked against a measurement. RPBE and rev-vdW-DF2 are single points on the r²SCAN+rVV10 structures and lattice, and of those only rev-vdW-DF2 has dispersion. The cell keeps the untreated lattice, so a modified layer can be strained. Energies have no zero-point, thermal or spin–orbit terms, and none is a barrier."], "members": [{"member": "1.5 per nm², or 1/12 for each (1×1) cell of the unreconstructed face", "note": "Bonds cut: 9 Cu–Cu and 1 Cu–S.", "r²SCAN+rVV10": 4.75, "RPBE": 3.55, "rev-vdW-DF2": 4.09}, {"member": "4.6 per nm², or 1/4 for each (1×1) cell of the unreconstructed face", "note": "Bonds cut: 9 Cu–Cu and 1 Cu–S.", "r²SCAN+rVV10": 4.72, "RPBE": 3.47, "rev-vdW-DF2": 4.06}, {"member": "6.1 per nm², or 1/3 for each (1×1) cell of the unreconstructed face", "note": "Bonds cut: 9 Cu–Cu and 1 Cu–S.", "r²SCAN+rVV10": 4.69, "RPBE": 3.44, "rev-vdW-DF2": 4.07}, {"member": "9.1 per nm², or 1/2 for each (1×1) cell of the unreconstructed face", "note": "Bonds cut: 4 Cu–Cu and 2 Cu–S.", "r²SCAN+rVV10": 4.0, "RPBE": 2.94, "rev-vdW-DF2": 3.49}, {"member": "13.7 per nm², or 3/4 for each (1×1) cell of the unreconstructed face", "note": "Bonds cut: 5 Cu–Cu and 3 Cu–S.", "r²SCAN+rVV10": 4.38, "RPBE": 3.01, "rev-vdW-DF2": 3.75}, {"member": "18.2 per nm², or 1 for each (1×1) cell of the unreconstructed face", "note": "Bonds cut: 4 Cu–Cu and 3 Cu–S.", "r²SCAN+rVV10": 4.58, "RPBE": 3.5, "rev-vdW-DF2": 3.98}], "agreement": {"margin": 0.03, "all methods": {"on_each_member's_sign": {"agree": 6, "disagree": 0}, "on_each_pair's_order": {"agree": 10, "disagree": 1, "too_close_to_tell": 4}}, "RPBE against r²SCAN+rVV10": {"on_each_member's_sign": {"agree": 6, "disagree": 0}, "on_each_pair's_order": {"agree": 11, "disagree": 1, "too_close_to_tell": 3}, "mean_difference": -1.2, "mean_absolute_difference_as_percent_of_the_mean_size": 26.6, "mean_absolute_difference_in_changes_between_members_as_percent_of_their_mean_size": 43.2}, "rev-vdW-DF2 against r²SCAN+rVV10": {"on_each_member's_sign": {"agree": 6, "disagree": 0}, "on_each_pair's_order": {"agree": 12, "disagree": 0, "too_close_to_tell": 3}, "mean_difference": -0.613, "mean_absolute_difference_as_percent_of_the_mean_size": 13.6, "mean_absolute_difference_in_changes_between_members_as_percent_of_their_mean_size": 19.3}}}]}